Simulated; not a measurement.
{"formula": "Ti3MnRu2", "space_group": "P4/mmm", "property": "electric field gradients and quadrupole couplings", "method": {"name": "r²SCAN", "program": "dft", "known_error": "In our tests on 74 crystals, none a known magnet or with a U, 83 quadrupole couplings lay typically 10% from the measured ones, but small ones can be far off, and in four salts with nearly degenerate d orbitals Fe's Mössbauer splittings were mostly 1.6 to 3 times too large."}, "notes": ["The gradients are those of the magnetic state, whose order, uneven filling of the orbitals or slight distortion can give a site a gradient or an asymmetry that the structure's symmetry forbids.", "The remaining notes are on the crystal's structure and ground state.", "r²SCAN can give a metal moments that are too large, or that the real one lacks, and can choose the wrong order."], "caution": "Some of these results are doubtful; see the notes after them.", "structure": {"cell": {"a": 3.06, "c": 9.234}, "sites": [["Ti", "1a", 0, 0, 0], ["Ti", "2g", 0, 0, 0.331], ["Mn", "1d", 0.5, 0.5, 0.5], ["Ru", "2h", 0.5, 0.5, 0.1661]], "relaxed_in": "r²SCAN", "starting_structure": "a calculated one from the Open Quantum Materials Database"}, "values": {"sites": null}, "ground_state": {"method": "r²SCAN", "program": "dft", "energy_above_hull_meV_per_atom": 2, "magnetic_order": "antiferromagnetic"}, "notes_on_the_results": {"notes": ["The gradients are for atoms at rest. Vzz is the tensor's principal value of largest size, in 10²¹ V/m², and η its asymmetry. C_Q is the size of eQVzz/h, for ⁵⁵Mn, which has spin 5/2 and Q = +330 mb (Stone, IAEA, INDC(NDS)-0833, 2021). A site's number counts its element's sites in the structure's order. None is given as a value, since a gradient at Mn didn't settle.", "The gradient at Mn didn't settle, since its Vzz of about −0.31 changes by 0.09 on a coarser mesh of k-points.", "Vzz at other sites: Ti1 −0.47, Ti2 +0.16, Ru +0.71.", "At another element's site that isn't called unsure, a coarser mesh of k-points may change the gradient by up to a quarter, or by 0.04 × 10²¹ V/m² where it is small."]}, "run_times": {"this_property": ["r²SCAN single point with electric field gradients, 2 runs (12 atoms, spin-polarised): 45 s (512 k-points) and 89 s (1,156 k-points) on 16 vCPUs (AMD EPYC)."]}}